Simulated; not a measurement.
{"formula": "BaAu2SnBi", "space_group": "I-4m2", "property": "Mössbauer parameters", "of": {"nucleus": "119Sn"}, "method": {"name": "r²SCAN+rVV10", "program": "dft", "known_error": "In our tests its isomer shifts missed 27 measured ones by 0.12 mm/s on average, and its splittings were typically a quarter off, and too large for tin(II)."}, "notes": ["The parameters are for atoms at rest. Velocities are for the γ ray of 23.87 keV. The splitting has the sign of eQVzz, for the excited level's tabulated quadrupole moment Q of −132 mb (Stone, IAEA, INDC(NDS)-0833, 2021).", "The isomer shift is against CaSnO₃ or SnO₂, from the density at the nucleus by a straight line that is fitted to the measured shifts of 27 sites. How well it ranks similar crystals hasn't been tested.", "Spin–orbit coupling is left out, which can move the gradients at and beside Au, Sn and Bi. In our tests it moved some heavy elements' by next to nothing, and Bi's in Bi₂Se₃ by over half."], "values": {"sites": {"Sn": {"isomer_shift_mm_per_s": 2.43, "quadrupole_splitting_mm_per_s": 1.2, "Vzz_1e21_V_per_m2": -14.5, "asymmetry": 0, "Vzz_axis": "along c"}}}, "structure": {"cell": {"a": 4.757, "c": 12.08}, "sites": [["Ba", "2a", 0, 0, 0], ["Au", "4e", 0, 0, 0.3881], ["Sn", "2c", 0, 0.5, 0.25], ["Bi", "2d", 0, 0.5, 0.75]], "relaxed_in": "r²SCAN+rVV10", "starting_structure": "a calculated one from the Alexandria database"}, "ground_state": {"method": "r²SCAN+rVV10", "program": "dft", "energy_above_hull_meV_per_atom": 68, "magnetic_order": "none"}, "notes_on_the_results": {"notes": ["By Löwdin's projections, Sn's valence shell holds 1.63 s and 2.71 p electrons, of which the p orbital along the axis of Vzz holds 1.06 electrons, and the two across it 0.83 each on average. These counts move charge from anions to cations, so they compare only between sites with like neighbours, and to about 0.03 electron. In our tests such counts followed large changes of a gradient, but not always those of about 10%. In a few test crystals an s electron was worth about +3.6 mm/s of shift, and a p electron −0.4.", "The remaining notes are on the crystal's structure and ground state.", "The crystal lies 68 meV per atom above another structure of this formula, one built by analogy with a form of BaPt₂SnBi, in space group P2_1/m."]}, "run_times": {"this_property": ["r²SCAN+rVV10 single point with electric field gradients (5 atoms, 3,087 k-points): 10 s on 16 vCPUs (AMD EPYC).", "r²SCAN+rVV10 single point with electric field gradients (5 atoms, 1,600 k-points): 42 s on 4 vCPUs (Intel Xeon).", "r²SCAN+rVV10 single point (5 atoms, 864 k-points): 31 s on 4 vCPUs (Intel Xeon).", "Together these used 7.5 vCPU-minutes."]}}